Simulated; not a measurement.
{"formula": "Hf3O", "space_group": "P6_322", "property": "electric field gradients and quadrupole couplings", "method": {"name": "r²SCAN", "program": "dft", "known_error": "In our tests on 74 crystals, 83 quadrupole couplings of various elements lay typically 10% from the measured ones, and within 25% four times in five, though small ones can be far off."}, "notes": ["The gradients are for atoms at rest. Vzz is the tensor's principal value of largest size. A coupling is the size of eQVzz/h, for the isotope's tabulated quadrupole moment Q (Stone, IAEA, INDC(NDS)-0833, 2021).", "Spin–orbit coupling is left out, which can move the gradients at and beside Hf. In our tests it moved some heavy elements' by next to nothing, and Bi's in Bi₂Se₃ by over half."], "caution": "Some of these results are doubtful; see the notes after them.", "structure": {"cell": {"a": 5.57, "c": 5.099}, "sites": [["Hf", "6g", 0.3363, 0, 0], ["O", "2c", "1/3", "2/3", 0.25]], "relaxed_in": "r²SCAN", "starting_structure": "a calculated one from the Alexandria database"}, "values": {"sites": {"Hf": {"Vzz_1e21_V_per_m2": 6.94, "asymmetry": 0.62, "isotope": "177Hf", "quadrupole_coupling_size_MHz": 566, "highest_NQR_line_MHz": 116}, "O": {"Vzz_1e21_V_per_m2": -0.58, "asymmetry": 0.0, "Vzz_axis": "along c", "isotope": "17O", "quadrupole_coupling_size_MHz": 0.359, "highest_NQR_line_MHz": 0.108}}}, "ground_state": {"method": "r²SCAN", "program": "dft", "energy_above_hull_meV_per_atom": 12, "magnetic_order": "none"}, "notes_on_the_results": {"notes": ["By Löwdin's projections, O's p orbital along the axis of Vzz holds 1.64 electrons, and the two across it 1.63 each on average. These counts move charge from anions to cations, so they compare only between sites with like neighbours, and to about 0.03 electron. In our tests an imbalance of under 0.2 electron followed the gradient poorly.", "At Hf, a coarser mesh of k-points may change the gradient by up to a quarter, or by 0.04 × 10²¹ V/m² where it is small.", "The remaining notes are on the crystal's structure and ground state.", "Another structure of this formula, one built by analogy with a form of Zr₃O, in space group R-3c, lies 6 meV per atom below the crystal."]}, "run_times": {"this_property": ["r²SCAN single point with electric field gradients (8 atoms, 3,600 k-points): 26 s on 16 vCPUs (AMD EPYC).", "r²SCAN single point with electric field gradients (8 atoms, 1,872 k-points): 48 s on 4 vCPUs (AMD EPYC).", "r²SCAN single point (8 atoms, 810 k-points): 33 s on 4 vCPUs (AMD EPYC).", "Together these used 12 vCPU-minutes."]}}